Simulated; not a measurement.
{"formula": "SrNi2(AsO4)2·2H2O", "space_group": "C2/m", "property": "effective masses", "method": {"name": "r²SCAN+U without spin–orbit coupling or phonons, as the bare bands' conductivity masses, averaged over each edge's carriers at 300 K", "program": "The DFT code and BoltzTraP2 26.3.1"}, "notes": ["A carrier's mass is the harmonic mean over directions.", "The distance to the next band is the least at one k-point, among the states within 0.1 eV of the edge.", "The moments are held in their order, which a real crystal may have lost at 300 K. Another order, even of nearly the same energy, can halve or double a heavy mass.", "These masses can depend strongly on the U, and with the same U two codes differed by a quarter in one of our tests. Real carriers in such a crystal may hop as small polarons, which are left out.", "The remaining notes are on the crystal's structure and ground state.", "In our tests on oxides of divalent Mn or Ni, the gap in r²SCAN with a U was mostly too narrow, by up to 1.8 eV.", "r²SCAN+U can choose the wrong magnetic order, or give one to a crystal that really has none."], "caution": "Some of these results are doubtful; see the notes after them.", "structure": {"cell": {"a": 9.218, "b": 6.164, "c": 7.544, "beta": 114.37}, "sites": [["Sr", "2a", 0, 0, 0], ["Ni", "4f", 0.25, 0.25, 0.5], ["H", "4i", 0.0779, 0, 0.6312], ["H", "4i", 0.2502, 0, 0.7855], ["As", "4i", 0.416, 0, 0.2248], ["O", "4i", 0.1848, 0, 0.6363], ["O", "4i", 0.2832, 0, 0.9928], ["O", "4i", 0.2992, 0, 0.3525], ["O", "8j", 0.029, 0.2721, 0.2738]], "relaxed_in": "r²SCAN+U (U = 2.4 eV on Ni)", "starting_structure": "a calculated one from the Open Quantum Materials Database"}, "values": {"electron_mass_mₑ": 0.44, "electron_masses_by_direction_mₑ": {"along [101]": 0.47, "across that direction": 0.43}, "electron_density_of_states_mass_mₑ": 0.43, "effective_density_of_conduction_states_at_300_K_per_cm3": 7.2e+18, "distance_to_the_next_conduction_band_of_its_spin_eV": 0.27, "hole_mass_mₑ": 4.7, "hole_masses_by_direction_mₑ": {"along b": 3.0, "along [101]": 5.7, "at 12° from [10−1]": 7.5}, "hole_density_of_states_mass_mₑ": 3.8, "effective_density_of_valence_states_at_300_K_per_cm3": 1.8e+20, "distance_to_the_next_valence_band_of_its_spin_eV": 0.21}, "ground_state": {"method": "r²SCAN+U", "program": "dft", "energy_above_hull_meV_per_atom": 0, "magnetic_order": "antiferromagnetic"}, "notes_on_the_results": {"notes": ["The magnetic cell is twice as large as the crystal's primitive cell. That folds the bands, so the next band can be the same one, brought from another wavevector."], "on_the_method": {"known_error": "We have no test on magnets or on bands as narrow as its holes', whose masses depend strongly on the functional and the U, and whose real carriers often hop as small polarons."}}, "run_times": {"this_property": ["r²SCAN+U single point with band energies, 5 runs (38 atoms, 96 k-points, spin-polarised): from 61 s (bands at 46 k-points) to 91 s (bands at 320 k-points) on 16 vCPUs, summing to 6.4 min.", "BoltzTraP2, band interpolation and Boltzmann transport (38 atoms, 12 bands, 366 irreducible k-points): 6 s on 4 vCPUs (AMD EPYC).", "Together these used 1.7 vCPU-hours."]}}